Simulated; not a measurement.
{"formula": "Ba2BS6", "space_group": "P2_1/c", "property": "band gap", "method": {"name": "HSE06, without phonons or spin–orbit coupling, but for the values that name the coupling", "program": "dft", "known_error": "In our tests on 150 semiconductors to which it gave 1 to 4 eV, HSE06 missed the measured gap by 0.3 eV on average, and was up to about 1 eV too narrow in ionic ones."}, "notes": ["HSE06's band edges were sought on its k-mesh, at points where the ground state's bands lie at or near their edges, and where its own levels pointed to a narrower gap. So a place that symmetry doesn't fix is usually taken from those bands, and is only rough.", "Coordinates of k are in the reciprocal axes of the conventional cell."], "structure": {"cell": {"a": 9.151, "b": 13.025, "c": 16.758, "beta": 115.18}, "sites": [["Ba", "4e", 0.0018, 0.2134, 0.2229], ["Ba", "4e", 0.1779, 0.0285, 0.6255], ["Ba", "4e", 0.3285, 0.5272, 0.6587], ["Ba", "4e", 0.4644, 0.2504, 0.5105], ["B", "4e", 0.2151, 0.0163, 0.4182], ["B", "4e", 0.4016, 0.2489, 0.7422], ["S", "4e", 0.0405, 0.5576, 0.7135], ["S", "4e", 0.0971, 0.0991, 0.9157], ["S", "4e", 0.1064, 0.1303, 0.4251], ["S", "4e", 0.1913, 0.6102, 0.9521], ["S", "4e", 0.2159, 0.64, 0.4791], ["S", "4e", 0.2564, 0.2172, 0.1326], ["S", "4e", 0.2929, 0.0023, 0.9592], ["S", "4e", 0.344, 0.62, 0.2975], ["S", "4e", 0.3499, 0.1621, 0.8101], ["S", "4e", 0.359, 0.0553, 0.3741], ["S", "4e", 0.3875, 0.7085, 0.2057], ["S", "4e", 0.4793, 0.5718, 0.8591]], "relaxed_in": "r²SCAN+rVV10", "starting_structure": "a measured one from the Crystallography Open Database"}, "values": {"band_gap_eV": 3.24, "gap_type": "direct", "valence_top_at": "near k = (0.23, 0, 0.11)", "conduction_bottom_at": "near k = (0.23, 0, 0.11)", "least_direct_gap_eV": 3.24, "band_gap_with_spin_orbit_eV": 3.24}, "ground_state": {"method": "r²SCAN+rVV10", "program": "dft", "energy_above_hull_meV_per_atom": 6, "band_gap_eV": 2.46, "magnetic_order": "none"}, "notes_on_the_results": {"notes": ["The conduction bands are as low at Γ, to within 0.01 eV.", "Spin–orbit coupling doesn't change the gap in r²SCAN on this structure, and so is taken not to change HSE06's."]}, "run_times": {"this_property": ["HSE06 single point with band energies (72 atoms, 4 k-points, bands at 8 k-points): 3.5 min on 32 vCPUs (AMD EPYC).", "r²SCAN single point (72 atoms, 6 k-points): 47 s on 4 vCPUs (Intel Xeon 6975P-C).", "r²SCAN single point (72 atoms, 24 k-points): 3 s on one H100 GPU.", "r²SCAN single point with band energies, 2 runs (72 atoms, 6 k-points): 60 s (bands at 40 k-points) and 1.7 min (bands at 48 k-points) on 16 vCPUs.", "r²SCAN+SOC single point with band energies (72 atoms, 6 k-points, with a search for the band edges over many further k-points): 3.8 min on 16 vCPUs (AMD EPYC).", "Together these used 3.7 vCPU-hours and 3 s of an H100.", "Of these, the runs added for a study of the band edges with spin–orbit coupling (methods run: r²SCAN, r²SCAN+SOC) used 1.8 vCPU-hours and 3 s of an H100.", "A calculation may also rest on runs that weren't added for it."]}}